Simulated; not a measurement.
{"formula": "LaMg6Ag2", "space_group": "P4/mmm", "property": "plasma frequency and Fermi velocity", "method": {"name": "r²SCAN", "program": "The DFT code and BoltzTraP2 26.3.1", "known_error": "In our tests on 28 metals, its plasma frequencies missed the measured ones by 13% in the median and were mostly too high, most of all in the magnets Fe and FeSn, at 1.7 and 2.6 times the measured."}, "notes": ["BoltzTraP2 interpolated the bands from 1560 irreducible k-points. The sums over the Fermi surface are at 300 K, without spin–orbit coupling. The plasma frequency is Drude's, unscreened. All electrons are taken to have one mean free path λ, which isn't calculated. Correlations that make electrons heavier are left out."], "values": {"plasma_frequency_eV": 5.55, "rms_fermi_velocity_1e5_m_per_s": 7.38, "resistivity_times_mean_free_path_1e-16_ohm_m2": 12.4, "lowest_plasma_frequency_eV": 4.3, "highest_plasma_frequency_eV": 6.09, "resistivity_times_mean_free_path_along_best_axis_1e-16_ohm_m2": 10.5, "resistivity_times_mean_free_path_along_worst_axis_1e-16_ohm_m2": 19.6}, "structure": {"cell": {"a": 4.456, "c": 10.602}, "sites": [["La", "1a", 0, 0, 0], ["Mg", "1b", 0, 0, 0.5], ["Mg", "1d", 0.5, 0.5, 0.5], ["Mg", "4i", 0, 0.5, 0.285], ["Ag", "2h", 0.5, 0.5, 0.1289]], "relaxed_in": "r²SCAN", "starting_structure": "a calculated one from the Alexandria database"}, "ground_state": {"method": "r²SCAN", "program": "dft", "energy_above_hull_meV_per_atom": 38, "magnetic_order": "none"}, "notes_on_the_results": {"notes": ["The plasma frequency is 6.09 eV in the ab plane and 4.30 along c, with a root mean square of 5.55. On their own k-mesh, these sums have 0.51 states per eV and atom at the Fermi level.", "The resistivity times λ is 10.5 × 10⁻¹⁶ Ω m² in the ab plane and 19.6 along c, with a harmonic mean of 12.4."]}, "run_times": {"this_property": ["r²SCAN single point with band energies (9 atoms, 256 k-points, bands at 50 k-points): 15 s on 4 vCPUs (AMD EPYC).", "r²SCAN single point with band energies, 8 runs (9 atoms, 256 k-points): from 9 s (bands at 105 k-points) to 29 s (bands at 1,560 k-points) on 16 vCPUs (AMD EPYC), summing to 2.0 min.", "BoltzTraP2, band interpolation and Boltzmann transport, 5 runs (9 atoms, 8 bands): from 8 s (50 irreducible k-points) to 27 s (1,560 irreducible k-points) on 4 vCPUs (AMD EPYC), summing to 65 s.", "Together these used 37 vCPU-minutes."]}}